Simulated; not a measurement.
{"formula": "CuAuZn2", "space_group": "I-4m2", "property": "Bader charges", "method": {"name": "r²SCAN, with Bader's analysis of the density", "program": "our DFT code", "known_error": "In our tests on over 100 crystals, our DFT code's and VASP's mean charges of an element differed by 0.01 e in the median, and by about 0.3 e at most, in perchlorates, where our DFT code's match a calculation with all the electrons."}, "notes": ["Sites are numbered by element in the order of the structure's list, and are given only where an element's atoms differ by 0.05 e or more.", "A Bader charge is not an oxidation state: in a salt it's usually smaller, and in an alloy it also counts how the atoms share the space.", "Our own script averages the atoms' charges, and gives any maximum of the density on a bond between two like atoms of a non-metal or metalloid to those atoms.", "Electrons between the atoms, as in an electride, count as an atom's unless the density has a maximum there.", "The values leave out spin–orbit coupling."], "structure": {"cell": {"a": 3.741, "c": 8.053}, "sites": [["Cu", "2a", 0, 0, 0], ["Au", "2c", 0, 0.5, 0.25], ["Zn", "2b", 0, 0, 0.5], ["Zn", "2d", 0, 0.5, 0.75]], "relaxed_in": "r²SCAN", "starting_structure": "a calculated one from the Alexandria database"}, "values": {"mean_charges_e": {"Cu": 0.04, "Au": -0.83, "Zn": 0.39}, "charges_of_unlike_sites_e": {"Zn1": 0.36, "Zn2": 0.43}, "mean_basin_volumes_Å3": {"Cu": 12.5, "Au": 19.8, "Zn": 12.0}}, "ground_state": {"method": "r²SCAN", "program": "our DFT code", "energy_above_hull_meV_per_atom": 0, "magnetic_order": "none"}, "run_times": {"this_property": ["Our DFT code, r²SCAN single point with Bader charges (4 atoms, 3,888 k-points): 28 s on 4 vCPUs (AMD EPYC)."]}}